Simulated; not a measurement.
{"formula": "Pt5Ge", "space_group": "C2/m", "property": "Bader charges", "method": {"name": "r²SCAN, with Bader's analysis of the density", "program": "our DFT code", "known_error": "In our tests on over 100 crystals, our DFT code's and VASP's mean charges of an element differed by 0.01 e in the median, and by about 0.3 e at most, in perchlorates, where our DFT code's match a calculation with all the electrons."}, "notes": ["Sites are numbered by element in the order of the structure's list, and are given only where an element's atoms differ by 0.05 e or more.", "A Bader charge is not an oxidation state: in a salt it's usually smaller, and in an alloy it also counts how the atoms share the space.", "Our own script averages the atoms' charges, and gives any maximum of the density on a bond between two like atoms of a non-metal or metalloid to those atoms.", "Electrons between the atoms, as in an electride, count as an atom's unless the density has a maximum there.", "The values leave out spin–orbit coupling."], "structure": {"cell": {"a": 4.386, "b": 9.755, "c": 4.431, "beta": 103.19}, "sites": [["Pt", "2a", 0, 0, 0], ["Pt", "4g", 0, 0.3352, 0], ["Pt", "4h", 0, 0.1563, 0.5], ["Ge", "2d", 0, 0.5, 0.5]], "relaxed_in": "r²SCAN", "starting_structure": "a calculated one from the Alexandria database"}, "values": {"mean_charges_e": {"Pt": -0.16, "Ge": 0.81}, "charges_of_unlike_sites_e": {"Pt1": -0.11, "Pt2": -0.17, "Pt3": -0.18}, "mean_basin_volumes_Å3": {"Pt": 16.1, "Ge": 11.8}}, "ground_state": {"method": "r²SCAN", "program": "our DFT code", "energy_above_hull_meV_per_atom": 81, "magnetic_order": "none"}, "notes_on_the_results": {"notes": ["The remaining notes are on the crystal's structure and ground state.", "Another structure of this formula, one built by analogy with a form of Pd₅Ge, in space group C2/m too but with its atoms arranged differently, lies 64 meV per atom below the crystal."]}, "run_times": {"this_property": ["Our DFT code, r²SCAN single point with Bader charges (6 atoms, 972 k-points): 32 s on 4 vCPUs (AMD EPYC)."]}}